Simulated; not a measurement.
{"formula": "Sc4AgZn2Ga", "space_group": "R-3m", "property": "relaxed structure and formation energy", "method": {"name": "r²SCAN", "program": "dft", "known_error": "On alloys and other crystals with few anions or none in our tests, it missed measured formation enthalpies by 0.05 eV per atom and volumes by 1.5% on average. Its competing phases and elements may have used any of our builds. Put on one zero, their energies agreed within 0.13 meV per atom in nine of ten, but about one magnetic run in fifty ended in another state."}, "notes": ["A learned potential took the relaxation's first steps, and DFT finished it. No distortion of lower symmetry was looked for, except any that an order of spins or orbitals brings, so the crystal may be unstable against one.", "The hull is built from a list of measured and predicted phases of these elements, in the same method. Most of those were relaxed by a learned potential and then loosely by DFT, which in a few left the potential's cell as it was.", "In our tests the cohesive energies of 22 transition metals missed by 0.4 eV per atom on average, and a compound carries its elements' errors in proportion.", "The states at the Fermi level are averaged over about 0.1 eV.", "A label such as Sc1 counts that element's sites, in the structure's order.", "The formation energy is relative to hcp Sc (ferromagnetic in r²SCAN, unlike the real metal; the moments lower that metal by about 40 meV per Sc atom), fcc Ag, hcp Zn and α-Ga.", "Our list of phases has no other structure of this formula, so none was compared."], "structure": {"cell": {"a": 4.746, "c": 23.266}, "sites": [["Sc", "6c", 0, 0, 0.1267], ["Sc", "6c", 0, 0, 0.3766], ["Ag", "3a", 0, 0, 0], ["Zn", "6c", 0, 0, 0.2522], ["Ga", "3b", 0, 0, 0.5]], "relaxed_in": "r²SCAN", "before_relaxation": {"source": "a calculated one from the Alexandria database", "space_group": "R-3m", "cell": {"a": 4.771, "c": 23.366}, "sites": [["Sc", "6c", 0, 0, 0.1269], ["Sc", "6c", 0, 0, 0.3769], ["Ag", "3a", 0, 0, 0], ["Zn", "6c", 0, 0, 0.252], ["Ga", "3b", 0, 0, 0.5]]}}, "values": {"formation_energy_eV_per_atom": -0.442, "energy_above_hull_meV_per_atom": 17, "cohesive_energy_eV_per_atom": 3.54, "band_gap_eV": 0.0, "states_at_fermi_level_per_eV_per_atom": 0.67, "unenhanced_sommerfeld_coefficient_mJ_per_K2_per_mol_of_atoms": 1.57, "density_g_per_cm3": 5.36, "volume_Å3_per_atom": 18.91, "magnetic_order": "none", "dimensions_of_bonding": 3, "is_polar": false, "nearest_neighbours_Å": {"Sc–Ga": 2.87, "Sc–Zn": 2.88, "Sc–Ag": 2.92}, "neighbours": {"Sc1": "3 Ga at 2.89 Å, 4 Zn (1 at 2.92 and 3 at 2.94 Å), 1 Ag at 2.95 Å and 6 Sc (3 at 3.31 and 3 at 3.36 Å)", "Sc2": "1 Ga at 2.87 Å, 4 Zn (3 at 2.88 and 1 at 2.89 Å), 3 Ag at 2.92 Å and 6 Sc (3 at 3.36 and 3 at 3.40 Å)", "Ag": "8 Sc (6 at 2.92 and 2 at 2.95 Å) and 6 Zn at 3.33 Å", "Zn": "8 Sc at 2.88 to 2.94 Å and 3 Ag at 3.33 Å", "Ga": "8 Sc (2 at 2.87 and 6 at 2.89 Å) [cube]"}, "shortest_distances_of_other_pairs_Å": {"Zn–Ga": 3.39}, "lowest_mixture_of_other_formulas": [{"formula": "ScZn", "space_group": "Pm-3m", "share_of_atoms": 0.5, "formation_energy_eV_per_atom": -0.407, "structure_is_from": "the Materials Project"}, {"formula": "Sc3Ga2", "space_group": "I4/mcm", "share_of_atoms": 0.312, "formation_energy_eV_per_atom": -0.643, "structure_is_from": "the Materials Project"}, {"formula": "ScAg2", "space_group": "I4/mmm", "share_of_atoms": 0.188, "formation_energy_eV_per_atom": -0.292, "structure_is_from": "the Materials Project"}], "energy_above_that_mixture_meV_per_atom": 17}, "notes_on_the_results": {"notes": ["No lower state came from starting with parallel or opposed spins."]}, "run_times": {"relaxation_and_ground_state": ["The learned potential PET-MAD, first guess at the structure, which DFT may not use (8 atoms): 8 s on 4 vCPUs (Intel Xeon).", "r²SCAN single point, 9 runs (8 atoms): from 9 s (256 k-points, light settings) to 20 s (256 k-points, spin-polarised, light settings) on 4 vCPUs (AMD EPYC), summing to 2.1 min.", "r²SCAN single point, 2 runs (16 atoms, 128 k-points, spin-polarised, light settings): 10 to 11 s each on 16 vCPUs (AMD EPYC).", "r²SCAN relaxation (8 atoms, 256 k-points, 5 steps): 18 s on 4 vCPUs (AMD EPYC).", "r²SCAN single point with band energies (8 atoms, 338 k-points, bands at 154 k-points): 7 s on 16 vCPUs (AMD EPYC).", "Together these used 18 vCPU-minutes."]}}